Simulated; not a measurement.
{"formula": "(H3O)FeMo2O8·2H2O", "space_group": "P1", "property": "refractive index and optical absorption", "method": {"name": "r²SCAN+U+rVV10 by independent particles, moved to HSE06's gap, without excitons, local fields, phonons or spin–orbit coupling", "program": "dft", "known_error": "We have no test on magnets, and in our tests on 54 other crystals with direct gaps over 1.2 eV, it missed the refractive index measured below the gap by 3% on average."}, "notes": ["In a magnet one shift for all transitions is crude, and those within an ion's own shell, which colour many such crystals, are missing. Local fields would lower the index and the absorption most for light polarised perpendicular to its chains.", "The onsets share the error of HSE06's gap. In our tests on 44 magnetic insulators of 3d metals, HSE06 missed the measured gap, mostly an edge of absorption, by 0.7 eV on average, and was usually too wide.", "The remaining notes are on the crystal's structure and ground state.", "In our tests on oxides, the gap in r²SCAN with a U missed measured ones by 0.5 eV on average, and was about as often too wide as too narrow.", "r²SCAN+U+rVV10 can choose the wrong magnetic order, or give one to a crystal that really has none."], "structure": {"cell": {"a": 5.695, "b": 5.866, "c": 7.895, "alpha": 96.28, "beta": 110.99, "gamma": 113.07}, "sites": [["Fe", "1a", 0.0159, 0.0141, -0.0005], ["Mo", "1a", 0.346, 0.9661, 0.7132], ["Mo", "1a", 0.704, 0.1073, 0.2995], ["O", "1a", 0.1116, 0.3604, 0.9172], ["O", "1a", 0.0926, 0.85, 0.8089], ["O", "1a", 0.1766, 0.8555, 0.4667], ["O", "1a", 0.429, 0.1828, 0.1742], ["O", "1a", 0.5091, 0.2965, 0.7853], ["O", "1a", 0.5309, 0.5262, 0.5123], ["O", "1a", 0.5536, 0.7769, 0.2768], ["O", "1a", 0.6176, 0.8589, 0.8011], ["O", "1a", 0.8657, 0.2925, 0.539], ["O", "1a", 0.9395, 0.1792, 0.1899], ["O", "1a", 0.941, 0.7022, 0.1003], ["H", "1a", -0.0259, 0.5679, 0.0446], ["H", "1a", 0.0359, 0.746, 0.2411], ["H", "1a", 0.3165, 0.4618, 0.9678], ["H", "1a", 0.5412, 0.6238, 0.4119], ["H", "1a", 0.5763, 0.647, 0.6342], ["H", "1a", 0.6684, 0.4549, 0.5399], ["H", "1a", 1.0316, 0.3408, 0.7793]], "relaxed_in": "r²SCAN+U+rVV10 (U = 2.5 eV on Fe and 2.7 eV on Mo)", "starting_structure": "a calculated one from the Alexandria database"}, "values": {"refractive_index_at_long_wavelengths": 1.91, "electronic_permittivity": 3.63, "refractive_index_at_589_nm": 1.96, "refractive_index_at_589_nm_by_polarisation": {"at 31° from b": 1.9, "at 32° from a": 1.94, "at 28° from c": 2.02}, "birefringence_at_long_wavelengths": 0.101, "birefringence_at_589_nm": 0.117, "abbe_number": 25, "onset_of_direct_absorption_at_1_per_μm_eV": 4.29, "onset_above_band_gap_eV": 0.37, "onset_of_direct_absorption_at_10_per_μm_eV": 4.52, "direct_absorption_at_589_nm_per_μm": 0, "efficiency_of_an_ideal_solar_cell_0.5_μm_thick_by_direct_absorption_percent": 0.0}, "ground_state": {"method": "r²SCAN+U+rVV10", "program": "dft", "energy_above_hull_meV_per_atom": 36, "magnetic_order": "antiferromagnetic"}, "notes_on_the_results": {"notes": ["Every transition is moved up by 1.03 eV, which makes the least direct gap 3.94 eV, as in HSE06. That is also its band gap, to within 0.02 eV.", "The transition across r²SCAN+U+rVV10's least direct gap is forbidden or nearly so: its Kane energy 2|p|²/m is under 0.01 eV. The first transition at that point whose mean Kane energy is 1 eV or more lies 2.31 eV higher.", "Direct absorption that is under 1 per μm, but can still matter in a thick piece, begins at the least direct gap of 3.94 eV.", "The polarisations' onsets lie close together: their spread, from where one reaches 1 per μm to where all do, is 0.07 eV.", "Up to 11 eV, the mean ε₂, smoothed by 0.1 eV, has peaks of 2.4 at 4.7 eV, 4.6 at 6.4 eV and 4.5 at 9.0 eV."]}, "run_times": {"this_property": ["HSE06 single point with band energies (42 atoms, 24 k-points, bands at 5 k-points, spin-polarised): 1.9 min on 32 vCPUs (Intel Xeon).", "r²SCAN+U+rVV10 single point with independent-particle optics (42 atoms, 96 k-points, 48-point k-mesh for the optics, 251 bands, k·p interpolation between the k-points, spin-polarised): 5.4 min on 16 vCPUs (Intel Xeon).", "r²SCAN+U+rVV10 single point with independent-particle optics (42 atoms, 96 k-points, 1 k-point for the optics, 90 empty bands, spin-polarised): 4.1 min on 16 vCPUs (Intel Xeon).", "Together these used 3.5 vCPU-hours."]}}